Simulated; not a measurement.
{"formula": "YSn2Se4", "space_group": "Cmcm", "property": "Bader charges", "method": {"name": "r²SCAN+rVV10, with Bader's analysis of the density", "program": "our DFT code", "known_error": "In our tests on over 100 crystals, our DFT code's and VASP's mean charges of an element differed by 0.01 e in the median, and by about 0.3 e at most, in perchlorates, where our DFT code's match a calculation with all the electrons."}, "notes": ["Sites are numbered by element in the order of the structure's list, and are given only where an element's atoms differ by 0.05 e or more.", "A Bader charge is not an oxidation state: in a salt it's usually smaller, and in an alloy it also counts how the atoms share the space.", "Our own script averages the atoms' charges, and gives any maximum of the density on a bond between two like atoms of a non-metal or metalloid to those atoms.", "Electrons between the atoms, as in an electride, count as an atom's unless the density has a maximum there.", "The values leave out spin–orbit coupling."], "structure": {"cell": {"a": 3.952, "b": 13.531, "c": 13.739}, "sites": [["Y", "4c", 0, 0.1124, 0.25], ["Sn", "8f", 0, 0.3672, 0.0665], ["Se", "4a", 0, 0, 0], ["Se", "4c", 0, 0.4627, 0.25], ["Se", "8f", 0, 0.2841, 0.626]], "relaxed_in": "r²SCAN+rVV10", "starting_structure": "a calculated one from the Alexandria database"}, "values": {"mean_charges_e": {"Y": 1.94, "Sn": 1.06, "Se": -1.02}, "charges_of_unlike_sites_e": {"Se1": -0.93, "Se2": -1.07, "Se3": -1.04}, "mean_basin_volumes_Å3": {"Y": 16.2, "Sn": 20.9, "Se": 31.4}}, "ground_state": {"method": "r²SCAN+rVV10", "program": "our DFT code", "energy_above_hull_meV_per_atom": 96, "magnetic_order": "none"}, "run_times": {"this_property": ["Our DFT code, r²SCAN+rVV10 single point with Bader charges (14 atoms, 324 k-points): 37 s on 16 vCPUs (Intel Xeon)."]}}